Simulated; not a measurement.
{"formula": "Sr2CrRuO6", "space_group": "C2/m", "property": "orbital make-up of the electronic states", "method": {"name": "r²SCAN+U (U = 1 eV on Cr), with Löwdin's projections of the states", "program": "our DFT code", "known_error": "In our tests on eleven compounds of Cr to Ni, VASP's U, which acts on other orbitals than our DFT code's, gave the d states 1 to 9 points more of the valence edge, in one made the lowest empty state another band's, and moved the d states' centre up by up to 0.4 eV and the anion's p down by up to 0.6 in the five where those were compared, while another choice of orbitals often changes a share by 10 to 60% of itself."}, "notes": ["Our DFT code projects the states on free atoms' orbitals, made orthogonal by Löwdin's method, and our own script averages over energy, so counts and shares are approximate.", "A shell's centre is the mean energy of the middle 80% of its filled states, over all its element's atoms, and its marks are the means around their 10% and 90% points. Its count includes its share of the bonds, so a formally empty shell has one too.", "What a shell has below the lowest energy that is counted, as in the 2s bands of N, O and F, is left out, so its count can be short.", "Energies are from the valence-band top, and states are counted down to −12 eV. A shell may have gaps between its marks, so its centre is a mean and needn't be a level. Weight in a distant band can pull a mark far out, and the centre too.", "The U lowers the filled states of the shell that it acts on and raises the empty ones, so these figures depend on its size.", "The shares of the highest filled and the lowest empty state are means over any states that are degenerate with them. Those within 0.3 eV can differ, since a flatter band nearby can outweigh that state.", "The rest of the states lies in shells that aren't named, such as most elements' outer s, or in no orbital, as between the atoms. Most metals' empty p shells aren't projected on, so their neighbours' counts and shares take in part of that weight.", "The empty d shell of Sr is projected on for the shares, and not for the counts.", "The d shell of Sr is wide enough to take in part of the neighbours' states, so its weight in the filled states can be too high.", "The remaining notes are on the crystal's structure and ground state.", "r²SCAN+U can choose the wrong magnetic order, or give one to a crystal that really has none."], "caution": "The crystal's structure or ground state is in some doubt; see the notes after the results.", "structure": {"cell": {"a": 9.524, "b": 5.493, "c": 5.521, "beta": 125.42}, "sites": [["Sr", "4i", 0.2501, 0, 0.7492], ["Cr", "2a", 0, 0, 0], ["Ru", "2d", 0, 0.5, 0.5], ["O", "4i", 0.2508, 0, 0.2142], ["O", "8j", 0.0188, 0.2507, 0.2698]], "relaxed_in": "r²SCAN+U (U = 1 eV on Cr)", "starting_structure": "a calculated one from the Alexandria database"}, "values": {"filled_shells": {"Cr 3d": {"electrons_per_atom": 4.1, "centre_eV": -2.83, "lower_mark_eV": -5.6, "upper_mark_eV": -0.3}, "Ru 4d": {"electrons_per_atom": 5.6, "centre_eV": -4.57, "lower_mark_eV": -6.5, "upper_mark_eV": -0.6}, "O 2p": {"electrons_per_atom": 5.1, "centre_eV": -3.26, "lower_mark_eV": -6.0, "upper_mark_eV": -1.0}}, "shares_within_0.3_eV_of_the_valence_band_top_percent": {"O 2p": 50, "Cr 3d": 30, "Ru 4d": 15, "Sr 4d": 3, "the rest": 2}, "shares_within_0.3_eV_of_the_conduction_band_bottom_percent": {"Ru 4d": 57, "O 2p": 29, "Cr 3d": 6, "Sr 4d": 4, "the rest": 4}, "shares_of_the_highest_filled_state_percent": {"Cr 3d": 49, "O 2p": 46, "Sr 4d": 3, "the rest": 2}, "shares_of_the_lowest_empty_state_percent": {"Ru 4d": 65, "O 2p": 27, "Sr 4d": 1, "the rest": 6}}, "ground_state": {"method": "r²SCAN+U", "program": "our DFT code", "energy_above_hull_meV_per_atom": 0, "magnetic_order": "ferrimagnetic"}, "notes_on_the_results": {"notes": ["The remaining notes are on the crystal's structure and ground state.", "The crystal has moments on Ru, which has no U, and in our tests on such compounds the gap in r²SCAN+U was typically a third of HSE06's.", "The ground state leaves out spin–orbit coupling, which is strong on Ru, and can change or remove the moments, and with them the order and any gap."]}, "run_times": {"this_property": ["Our DFT code, r²SCAN+U single point with density of states, 2 runs (10 atoms, 6×6×6 k-mesh, 13×13×13 k-mesh for the density of states, spin-polarised): 49 to 53 s each on 16 vCPUs (AMD EPYC).", "Of these, the runs added for the analysis of the shells (methods run: r²SCAN+U) used 13 vCPU-minutes.", "Of these, the runs added for the analysis of the band edges (methods run: r²SCAN+U) used 14 vCPU-minutes.", "A calculation may also rest on runs that weren't added for it."]}}